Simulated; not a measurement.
{"formula": "Ca2FeTaO6", "space_group": "P2_1/m", "property": "relaxed structure and formation energy", "method": {"name": "r²SCAN+U (U = 2.5 eV on Fe)", "program": "dft", "known_error": "On oxides and halides with a U in our tests, it missed measured formation enthalpies by 0.03 eV per atom and volumes by 1% on average. Its competing phases and elements may have used any of our builds. Put on one zero, their energies agreed within 0.13 meV per atom in nine of ten, but about one magnetic run in fifty ended in another state."}, "notes": ["A learned potential took the relaxation's first steps, and DFT finished it. No distortion of lower symmetry was looked for, except any that an order of spins or orbitals brings, so the crystal may be unstable against one.", "The values with spin–orbit coupling rest on a further run, with no atom moved and the spins started along c. All the others leave it out.", "The hull is built from a list of measured and predicted phases of these elements, in the same method. Most of those were relaxed by a learned potential and then loosely by DFT, which in a few left the potential's cell as it was.", "The energies of the metals with a U, and of O₂, F₂ and Cl₂, each have a shift that is fitted to measured formation enthalpies.", "A label such as Ca1 counts that element's sites, in the structure's order.", "The formation energy is relative to fcc Ca, Fe's fitted energy, bcc Ta and O₂'s fitted energy.", "The relaxed crystal is itself among the listed phases, one from the Materials Project.", "Its gap is called direct or indirect in the zone of the magnetic cell, which is twice as large as the crystal's primitive cell and folds its bands.", "In our tests on oxides, the gap in r²SCAN with a U missed measured ones by 0.5 eV on average, and was about as often too wide as too narrow.", "r²SCAN+U can choose the wrong magnetic order, or give one to a crystal that really has none."], "values": {"formation_energy_eV_per_atom": -3.005, "energy_above_hull_meV_per_atom": 16, "band_gap_eV": 2.48, "gap_is_direct": false, "least_direct_gap_eV": 2.54, "density_g_per_cm3": 5.84, "volume_Å3_per_atom": 11.74, "magnetic_order": "antiferromagnetic", "kind_of_order_is_decided_in_this_method": true, "net_moment_μB_per_formula_unit": 0.0, "formation_energy_with_spin_orbit_eV_per_atom": -3.004, "band_gap_with_spin_orbit_eV": 2.48, "dimensions_of_bonding": 3, "is_polar": false, "nearest_neighbours_Å": {"Ta–O": 1.97, "Fe–O": 1.99, "Ca–O": 2.31}, "neighbours": {"Ca1": "8 O at 2.34 to 2.68 Å [1 more O at 3.19 Å]", "Ca2": "8 O at 2.31 to 2.72 Å [2 more O at 3.17 to 3.23 Å]", "Fe": "6 O (2 at 1.99, 2 at 2.06 and 2 at 2.07 Å) [FeO₆ octahedron]", "Ta": "6 O (4 at 1.97 and 2 at 2.00 Å) [TaO₆ octahedron]", "O1": "2 Ta at 2.00 Å (150° apart) and 2 Ca at 2.34 and 2.47 Å", "O2": "2 Fe at 1.99 Å (151° apart) and 2 Ca at 2.31 and 2.35 Å", "O3 and O4": "1 Ta at 1.97 Å, 1 Fe at 2.06 to 2.07 Å (Ta–O–Fe 150 to 151°) and 3 Ca at 2.34 to 2.72 Å"}, "shortest_distances_of_other_pairs_Å": {"Ca–Fe": 3.11, "Ca–Ta": 3.21, "Ca–Ca": 3.74, "Fe–Fe": 3.86, "Ta–Ta": 3.86, "Fe–Ta": 3.89}, "lowest_mixture_of_other_formulas": [{"formula": "Ca4Ta2O9", "space_group": "P2_1/c", "share_of_atoms": 0.75, "formation_energy_eV_per_atom": -3.431, "structure_is_from": "the Materials Project"}, {"formula": "Fe2O3", "space_group": "R-3c", "share_of_atoms": 0.25, "formation_energy_eV_per_atom": -1.703, "structure_is_from": "the Materials Project"}], "energy_above_that_mixture_meV_per_atom": -6}, "structure": {"cell": {"a": 5.433, "b": 7.72, "c": 5.597, "beta": 90.21}, "sites": [["Ca", "2e", 0.0126, 0.25, 0.4364], ["Ca", "2e", 0.493, 0.25, 0.9589], ["Fe", "2a", 0, 0, 0], ["Ta", "2d", 0.5, 0, 0.5], ["O", "2e", 0.5922, 0.25, 0.5283], ["O", "2e", 0.9132, 0.25, 0.0272], ["O", "4f", 0.2084, 0.0456, 0.6972], ["O", "4f", 0.3042, 0.0476, 0.2104]], "relaxed_in": "r²SCAN+U (U = 2.5 eV on Fe)", "before_relaxation": {"source": "a calculated one from the Materials Project", "space_group": "P2_1/m", "cell": {"a": 5.48, "b": 7.812, "c": 5.655, "beta": 90.34}, "sites": [["Ca", "2e", 0.0122, 0.25, 0.4348], ["Ca", "2e", 0.4912, 0.25, 0.9579], ["Fe", "2a", 0, 0, 0], ["Ta", "2d", 0.5, 0, 0.5], ["O", "2e", 0.5921, 0.25, 0.5292], ["O", "2e", 0.9087, 0.25, 0.028], ["O", "4f", 0.2088, 0.0458, 0.6971], ["O", "4f", 0.3037, 0.0488, 0.211]]}}, "notes_on_the_results": {"notes": ["Through its 8 O, Ca1 shares faces with 2 Fe, edges with 4 Ca and 4 Ta, and corners with 6 Ca and 2 Fe. Through its 8 O, Ca2 shares faces with 2 Ta, edges with 4 Ca and 4 Fe, and corners with 6 Ca and 2 Ta. Through its 6 O, Fe shares faces with 2 Ca, edges with 4 Ca, and corners with 2 Ca, 2 Fe (Fe–O–Fe 151°) and 4 Ta. Through its 6 O, Ta shares faces with 2 Ca, edges with 4 Ca, and corners with 2 Ca, 4 Fe and 2 Ta (Ta–O–Ta 150°).", "The crystal lies 16 meV per atom above another structure of this formula, one built by analogy with a form of Sr₂FeTaO₆, in space group P2_1/c. That structure has a formation energy of −3.021 eV per atom and 11.7 Å³ per atom, and is listed with 20 atoms in its primitive cell. On its own mesh of k-points, that structure's gap is 2.7 eV in r²SCAN+U (a full calculation may find another magnetic order, and a gap that differs by about 1 eV).", "Occupations of the d shells' natural orbitals, out of 1 for each spin, with U = 2.5 eV on Fe: Fe, majority 1.00 × 3, 0.99 × 2 and minority 0.28, 0.22, 0.11 × 2, 0.08."]}, "run_times": {"relaxation_and_ground_state": ["r²SCAN+U single point, 13 runs: from 9 s (20 atoms, 24 k-points, light settings) to 1.8 min (40 atoms, 105 k-points, spin-polarised) on 4 vCPUs, summing to 6.8 min.", "r²SCAN+U single point, 7 runs (spin-polarised): from 10 s (40 atoms, 18 k-points, light settings) to 21 s (20 atoms, 168 k-points) on 16 vCPUs, summing to 93 s.", "r²SCAN+U relaxation (20 atoms, 36 k-points, spin-polarised, 5 steps): 31 s on 4 vCPUs (Intel Xeon 6975P-C).", "r²SCAN+U relaxation (40 atoms, 24 k-points, spin-polarised, 5 steps): 5 s on one H100 GPU.", "r²SCAN+U single point with band energies, 2 runs (40 atoms, 105 k-points, spin-polarised): 58 s (bands at 21 k-points) and 5.3 min (bands at 74 k-points) on 16 vCPUs.", "r²SCAN+U single point with band energies (40 atoms, 12 k-points, bands at 12 k-points, spin-polarised): 74 s on 4 vCPUs (Intel Xeon Platinum 8488C).", "r²SCAN+U+SOC single point with band energies (40 atoms, 12 k-points, bands at 12 k-points): 5.0 min on 16 vCPUs (Intel Xeon).", "Together these used 4.0 vCPU-hours and 5 s of an H100."]}}